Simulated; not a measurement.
{"series": "Loss of CO from Os(CO)ₙ as a neutral molecule, in the gas", "what_changes": "the number of ligands, n", "about": "These values are gathered from the members' own records, and the series may have further members that aren't given here. A pair of members is compared in the methods that have both. The methods disagree on it if two put it in opposite orders, each by more than any stated margin, and it's otherwise too close to tell if one is within that margin. Signs are counted likewise. A percentage is null where the mean size is within the margin. Agreement between methods doesn't show that they're right.", "quantities": [{"quantity": "the reaction's enthalpy at 298 K, in kJ/mol", "methods_and_checks": ["Single points, in Gaussian bases, on PBE0-D3(BJ) structures, with shared vibrational and spin–orbit terms. CCSD(T) is in a triple-zeta basis, with MP2's correction to quadruple zeta. A member may never have been made. The check that follows covers only the members that are marked as within it. On 25 measured binding enthalpies of neutral ligands (mostly CO on transition metals, and amines and ethers on group 13), ωB97M-V is off by a mean of 13 kJ/mol (12%), and misses the marks that were set beforehand."], "members": [{"member": "Os(CO)5", "note": "It's within the check. ωB97M-V is 30% from this reaction's measured enthalpy, which is 133 kJ/mol by the data of Luo, Bond Dissociation Energies, CRC Handbook of Chemistry and Physics (2010), Tables 2 to 4. Either may be at fault.", "ωB97M-V": 172.2, "PBE0-D3(BJ)": 179.1, "r²SCAN-D4": 174.5, "ωB97M(2)": 173.2, "CCSD(T)": 151.1}, {"member": "Os(CO)4", "note": "It's within the check.", "ωB97M-V": 196.1, "PBE0-D3(BJ)": 221.6, "r²SCAN-D4": 230.4, "ωB97M(2)": 206.6, "CCSD(T)": 194.1}, {"member": "Os(CO)3", "note": "It's within the check. ωB97M-V's reaction energy is 37 kJ/mol below CCSD(T)'s 218 (both electronic), so the main value is unsure. Os(CO)2 has a degenerate ground state, whose spin–orbit lowering (about 22 kJ/mol to first order) is treated only roughly, and may be missed in part or wholly. Every method shares that error. The methods disagree on the spin of Os(CO)2: the singlet is lower in PBE0-D3(BJ) and r²SCAN-D4 and ωB97M(2). Every value is for the triplet.", "ωB97M-V": 166.6, "PBE0-D3(BJ)": 228.2, "r²SCAN-D4": 254.9, "ωB97M(2)": 211.3, "CCSD(T)": 203.4}], "agreement": {"margin": 4.0, "all methods": {"on_each_member's_sign": {"agree": 3, "disagree": 0}, "on_each_pair's_order": {"agree": 1, "disagree": 2}}, "PBE0-D3(BJ) against ωB97M-V": {"on_each_member's_sign": {"agree": 3, "disagree": 0}, "on_each_pair's_order": {"agree": 1, "disagree": 2}, "mean_difference": 31.3, "mean_absolute_difference_as_percent_of_the_mean_size": 17.6, "mean_absolute_difference_in_changes_between_members_as_percent_of_their_mean_size": 185.4}, "r²SCAN-D4 against ωB97M-V": {"on_each_member's_sign": {"agree": 3, "disagree": 0}, "on_each_pair's_order": {"agree": 1, "disagree": 2}, "mean_difference": 41.6, "mean_absolute_difference_as_percent_of_the_mean_size": 23.4, "mean_absolute_difference_in_changes_between_members_as_percent_of_their_mean_size": 291.5}, "ωB97M(2) against ωB97M-V": {"on_each_member's_sign": {"agree": 3, "disagree": 0}, "on_each_pair's_order": {"agree": 1, "disagree": 2}, "mean_difference": 18.7, "mean_absolute_difference_as_percent_of_the_mean_size": 10.5, "mean_absolute_difference_in_changes_between_members_as_percent_of_their_mean_size": 148.1}, "CCSD(T) against ωB97M-V": {"on_each_member's_sign": {"agree": 3, "disagree": 0}, "on_each_pair's_order": {"agree": 1, "disagree": 2}, "mean_difference": 4.57, "mean_absolute_difference_as_percent_of_the_mean_size": 11.2, "mean_absolute_difference_in_changes_between_members_as_percent_of_their_mean_size": 196.3}}}, {"quantity": "the length of the bond that breaks, in Å", "methods_and_checks": ["Relaxed in PBE0-D3(BJ), in the DFT code. On 33 measured gas-phase bond lengths, PBE0-D3(BJ) is off by a mean of 0.009 Å (0.5%), and passes the marks that were set beforehand."], "members": [{"member": "Os(CO)5", "PBE0-D3(BJ)": 1.952}, {"member": "Os(CO)4", "PBE0-D3(BJ)": 1.922}, {"member": "Os(CO)3", "PBE0-D3(BJ)": 1.913}]}]}